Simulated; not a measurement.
{"formula": "C21H14FIO2S", "space_group": "P-1", "property": "Bader charges", "method": {"name": "r²SCAN+rVV10, with Bader's analysis of the density", "program": "our DFT code", "known_error": "In our tests on over 100 crystals, our DFT code's and VASP's mean charges of an element differed by 0.01 e in the median, and by about 0.3 e at most, in perchlorates, where our DFT code's match a calculation with all the electrons."}, "notes": ["Sites are numbered by element in the order of the structure's list, and are given only where an element's atoms differ by 0.05 e or more.", "A Bader charge is not an oxidation state: in a salt it's usually smaller, and in an alloy it also counts how the atoms share the space.", "Our own script averages the atoms' charges, and gives any maximum of the density on a bond between two like atoms of a non-metal or metalloid to those atoms.", "The values leave out spin–orbit coupling.", "The remaining notes are on the crystal's structure and ground state.", "In a crystal of molecules, the gap in r²SCAN+rVV10 was typically 35 to 45% narrower than by G₀W₀ in our tests."], "structure": {"cell": {"a": 7.979, "b": 10.632, "c": 11.104, "alpha": 73, "beta": 72.7, "gamma": 79.58}, "sites": [["C", "2i", 0.0446, 0.0914, 0.0934], ["C", "2i", 0.0628, 0.9551, 0.346], ["C", "2i", 0.0779, 0.6539, 0.7275], ["C", "2i", 0.0814, 0.5687, 0.6533], ["C", "2i", 0.0937, 0.0311, 0.69], ["C", "2i", 0.1028, 0.9639, 0.8164], ["C", "2i", 0.1415, 0.6045, 0.8371], ["C", "2i", 0.1446, 0.4364, 0.6854], ["C", "2i", 0.1989, 0.0793, 0.1315], ["C", "2i", 0.2103, 0.0102, 0.2564], ["C", "2i", 0.2065, 0.471, 0.8737], ["C", "2i", 0.2061, 0.3877, 0.7964], ["C", "2i", 0.272, 0.4259, 0.9892], ["C", "2i", 0.2765, 0.6779, 0.2287], ["C", "2i", 0.3228, 0.4659, 0.1588], ["C", "2i", 0.331, 0.533, 0.2461], ["C", "2i", 0.3418, 0.3074, 0.0566], ["C", "2i", 0.3755, 0.3312, 0.168], ["C", "2i", 0.3943, 0.4552, 0.3517], ["C", "2i", 0.4415, 0.2552, 0.2733], ["C", "2i", 0.4465, 0.3205, 0.3633], ["H", "2i", 0.0272, 0.7568, 0.6993], ["H", "2i", 0.0389, 0.1429, 0.9945], ["H", "2i", 0.0702, 0.9007, 0.4439], ["H", "2i", 0.1422, 0.6705, 0.8947], ["H", "2i", 0.1657, 0.6965, 0.3092], ["H", "2i", 0.1452, 0.3734, 0.6243], ["H", "2i", 0.2087, 0.0738, 0.6197], ["H", "2i", 0.2237, 0.9545, 0.8456], ["H", "2i", 0.2565, 0.2844, 0.8211], ["H", "2i", 0.2394, 0.723, 0.1374], ["H", "2i", 0.3345, 1, 0.2809], ["H", "2i", 0.3844, 0.7284, 0.2285], ["H", "2i", 0.4035, 0.5014, 0.4242], ["H", "2i", 0.4884, 0.1519, 0.2827], ["O", "2i", 0.2608, 0.5224, 0.0513], ["O", "2i", 0.4543, 0.9127, 0.9334], ["S", "2i", 0.389, 0.1532, 0.0162], ["I", "2i", 0.4585, 0.7888, 0.4747], ["F", "2i", 0.0216, 0.617, 0.5455]], "relaxed_in": "r²SCAN+rVV10", "starting_structure": "a measured one from the Crystallography Open Database"}, "values": {"mean_charges_e": {"C": 0.03, "H": 0.07, "O": -1.24, "S": 1.43, "I": 0.08, "F": -0.69}, "charges_of_unlike_sites_e": {"C1": -0.03, "C2": -0.04, "C3": 0.02, "C4": 0.47, "C5": -0.04, "C6": -0.04, "C7": -0.01, "C8": 0.01, "C9": -0.2, "C10": -0.03, "C11": 0.03, "C12": -0.02, "C13": 0.46, "C14": -0.01, "C15": 0.44, "C16": 0.06, "C17": -0.16, "C18": 0.01, "C19": 0.01, "C20": 0.04, "C21": -0.27, "H1": 0.09, "H2": 0.06, "H3": 0.06, "H4": 0.09, "H5": 0.05, "H6": 0.09, "H7": 0.06, "H8": 0.11, "H9": 0.07, "H10": 0.05, "H11": 0.06, "H12": 0.03, "H13": 0.06, "H14": 0.09, "O1": -1.15, "O2": -1.33}, "mean_basin_volumes_Å3": {"C": 10.5, "H": 6.6, "O": 15.6, "S": 14.8, "I": 46.0, "F": 16.0}}, "ground_state": {"method": "r²SCAN+rVV10", "program": "our DFT code", "energy_above_hull_meV_per_atom": 245, "magnetic_order": "none"}, "run_times": {"this_property": ["Our DFT code, r²SCAN+rVV10 single point with Bader charges (80 atoms, 60 k-points): 1.8 min on 16 vCPUs (Intel Xeon)."]}}